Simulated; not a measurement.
{"film": "amorphous In–Zn oxide (In:Zn = 1:3)", "defect": "two H in an oxygen vacancy", "method": "Plane-wave PAW DFT in VASP 6.6.1, with the potentials In_d, Ga_d_GW, Zn, O and H, at 450 eV, in a periodic amorphous cell of about 72 metal atoms, made self-consistent at the one k-point (¼, ¼, ¼). Each run begins with a rough one in PBEsol, which in a charged cell gives a BRMIX warning, as it starts from neutral atoms. Every run is a single point at a structure that r²SCAN relaxed in our DFT code, in a cell that a learned potential had quenched. A defect's structure is a minimum from a search about one site. It needn't be the lowest there, nor its charge the stable one. The cell has one defect for about 100 O, and a uniform background cancels any charge. Its O are matched to the perfect film's by the least movement, which also names any vacant site, and a distance from the defect is from the nearest of that site and its H. r²SCAN and LAK are meta-GGAs, and HSE06 is a screened hybrid. A quadrupole coupling, as NMR sees it, is C_Q = eQV_zz/h, where V_zz is the largest principal value in size of the electric field gradient at the nucleus, with the atoms at rest and no spin. η is that tensor's asymmetry, from 0 to 1, and near 1 the sign of C_Q means little. Q is 2.85783 for ²H, −25.58 for ¹⁷O, 772 for ¹¹⁵In, 107 for ⁷¹Ga and 122 for ⁶⁷Zn, in mb (Pyykkö, Mol. Phys. 116, 1328, 2018), the last good to 8%. The cores are frozen, so their polarisation is left out. The atoms described are any H, any hydroxyl's O, the nearest metal to any H on metal and, where electrons are trapped, the nearby metal or pair of metals whose spheres gain most s electrons in r²SCAN. Beside an H, those must also match the metals that hold the electrons in our DFT code. If that leaves no O or no metal, the most changed one is added, which is that within 4 Å whose 1s level the defect moves most, up or down. In, Ga and Zn count as bonded to O within 2.65, 2.35 and 2.5 Å, and to H within 2.45, 2.2 and 2.25, and H to O within 1.3.", "film's_making": "The film is modelled by 7 cubic, periodic and stoichiometric cells of 153 atoms, with no surface and no hydrogen of their own. A learned potential cooled each from a melt, at 30 K/ps from 1,900 to 700 K, at no pressure. Most compositions were cooled more slowly, but those like this one then tend to crystallise. 3 more of this film's cells were dropped for beginning to crystallise. r²SCAN relaxed the cells to zero pressure, though a cube keeps a shear stress of about 1 GPa, and aged them: it put a vacancy (neutral, and +2) or a proton at each O, or a hydride beside each metal atom, relaxed, undid that and relaxed again, and kept any form that was over 0.04 eV lower with no O–O or metal–metal bond. A wider search can still find lower ones. A sputtered or ALD film isn't made so, and its structure may differ.", "known_errors": "Against PySCF's r²SCAN with all electrons in 11 small molecules, the gradients at In, Ga and Zn were on average 10 to 12% too small with the usual potentials, and 2 to 4% with semicore ones, which free the next s and p shells. With either they were about 4% too small at O, and 3% too large at H. In four cells of amorphous InGaZnO₄, semicore potentials raised In's by 10%, Ga's by 9% and Zn's by 4%. No value here is corrected for that. In five defects' cells with the usual potentials, a cutoff of 600 eV or four k-points moved an element's in r²SCAN by under 1% on average. No larger cell was tried, and no second code has repeated a film.", "lab_check": "Against seven measured couplings of Zn, Ga and O in crystalline oxides and hydroxides, r²SCAN's median miss was 20%, which misses our bar of 15%, LAK's 20% and HSE06's 18%. r²SCAN's were 20 to 26% too small at three Ga, 43% at the one Zn, and up to 17% too large at three O. With semicore potentials, which we tried afterwards, its median miss was 18%. We found none at In or H, or in a film.", "series": "Quadrupole couplings: pairs of H in oxygen vacancies in amorphous In–Zn oxide (In:Zn = 1:3)", "cell": {"name": "cell 4, site 100", "atoms_with_no_defect": "In18 Zn54 O81", "side_Å": 12.36, "film's_density_g/cm³": 6.03}, "charge": "0", "hydrogen_is": "two H on metals", "metals_about_the_vacant_site_in_the_perfect_film": "InZn3", "atoms_within_4_Å_of_the_defect_or_described_below,_by_their_numbers_in_this_cell,_xyz_in_Å": "the vacant site: -0.33 -0.90 0.27; H 152: 0.00 0.00 0.00; H 153: -0.76 -1.76 1.05; Zn 18: 1.20 0.67 0.87; Zn 49: -2.30 -1.22 0.83; Zn 63: 0.02 -2.93 0.20; In 10: 0.24 -0.39 -1.91; O 96: 1.23 -2.20 -1.24; O 120: 1.98 1.00 -1.37; O 132: -0.49 -2.77 3.48; O 108: -1.59 0.94 -1.97; O 76: -3.18 -2.87 1.69; O 144: 0.45 0.51 2.84; O 131: -1.22 -4.16 -0.56; O 123: 0.92 2.63 1.12; O 84: -2.77 0.70 1.03; Zn 36: -1.50 0.96 2.54; Zn 52: 0.19 -1.09 3.93; O 89: 1.44 -4.00 1.08; O 91: -3.32 -1.56 -0.82; Zn 26: 1.26 -3.42 2.98; O 113: -2.66 -0.43 3.38; In 0: -2.53 -2.81 3.74; O 134: 3.15 0.42 1.32; In 17: -3.27 -3.67 -0.35; Zn 64: -2.57 -0.78 -2.51; Zn 68: 3.38 -0.43 -1.11; O 110: -0.98 -1.89 -3.10; In 13: -3.04 1.92 -0.70; In 14: 1.76 3.17 -0.68; Zn 60: -0.58 2.34 -3.04; O 149: 0.41 0.76 -3.80; Zn 39: 2.65 -3.44 -0.31; Zn 35: -0.73 3.72 1.24; O 138: 2.30 -1.84 3.61", "nuclei": [{"nucleus": "²H of atom 152", "is": "an H on metal", "neighbours_(and_how_many_O_each_metal_has)": "Zn at 1.62 Å (4 O), In at 1.96 Å (5 O); nearest O at 2.60 and 2.70 Å; H at 2.18 Å", "C_Q_MHz": {"r²SCAN": 0.059, "LAK": 0.061, "HSE06": 0.061}, "η": {"r²SCAN": 0.47, "LAK": 0.48, "HSE06": 0.46}}, {"nucleus": "²H of atom 153", "is": "an H on metal", "neighbours_(and_how_many_O_each_metal_has)": "Zn at 1.64 Å (3 O), Zn at 1.65 Å (3 O); nearest O at 2.65 and 2.74 Å; H at 2.18 Å", "C_Q_MHz": {"r²SCAN": 0.074, "LAK": 0.076, "HSE06": 0.077}, "η": {"r²SCAN": 0.35, "LAK": 0.35, "HSE06": 0.36}}, {"nucleus": "¹⁷O of atom 96", "is": "the most changed O within 4 Å", "neighbours_(and_how_many_O_each_metal_has)": "Zn at 2.02 Å (3 O), Zn at 2.10 Å (4 O), Zn at 2.11 Å (5 O), In at 2.17 Å (5 O)", "from_the_defect_Å": 2.53, "in_the_perfect_film": "Zn at 1.99 Å (5 O), Zn at 2.04 Å (4 O), Zn at 2.08 Å (4 O), In at 2.19 Å (6 O)", "moved_from_there_Å": 0.21, "in_the_perfect_film_in_r²SCAN": {"C_Q_MHz": 4.27, "η": 0.58}, "C_Q_MHz": {"r²SCAN": 4.78, "LAK": 4.52, "HSE06": 4.94}, "η": {"r²SCAN": 0.52, "LAK": 0.52, "HSE06": 0.55}}, {"nucleus": "⁶⁷Zn of atom 18", "is": "the nearest metal to an H on metal", "neighbours": "O at 2.00, 2.02, 2.12 and 2.39 Å; H at 1.62 Å; nearest metal Zn at 2.81 Å", "from_the_defect_Å": 1.62, "in_the_perfect_film": "O at 2.06, 2.07, 2.08, 2.14 and 2.14 Å; nearest metal Zn at 2.84 Å", "moved_from_there_Å": 0.23, "in_the_perfect_film_in_r²SCAN": {"C_Q_MHz": 14.3, "η": 0.19}, "C_Q_MHz": {"r²SCAN": -16.6, "LAK": -17.2, "HSE06": -17.3}, "η": {"r²SCAN": 0.53, "LAK": 0.53, "HSE06": 0.52}}, {"nucleus": "⁶⁷Zn of atom 49", "is": "the nearest metal to an H on metal", "neighbours": "O at 1.98, 1.98 and 2.06 Å; H at 1.64 Å; nearest metal Zn at 2.88 Å", "from_the_defect_Å": 1.64, "in_the_perfect_film": "O at 1.97, 1.98, 1.99 and 2.07 Å; nearest metal Zn at 2.85 Å", "moved_from_there_Å": 0.19, "in_the_perfect_film_in_r²SCAN": {"C_Q_MHz": 13.1, "η": 0.71}, "C_Q_MHz": {"r²SCAN": 19.6, "LAK": 20.1, "HSE06": 20.0}, "η": {"r²SCAN": 0.58, "LAK": 0.58, "HSE06": 0.6}}], "other_atoms_within_4_Å": {"columns": "the atom (and its neighbours), its distance from the defect in Å, C_Q in MHz in the perfect film in r²SCAN, the same here in r²SCAN, LAK and HSE06, and η here in r²SCAN", "rows": ["Zn 63 (3 O and 1 H, was 4 O) 1.65 19.8 11.2 11.5 11.6 0.38", "In 10 (5 O and 1 H, was 6 O) 1.96 130 135 135 145 0.78", "O 120 (In3Zn2) 2.60 1.05 -1.48 -1.39 -1.59 0.78", "O 132 (InZn2) 2.65 3.68 4.94 4.55 5.17 0.53", "O 108 (In2Zn2) 2.70 3.39 3.73 3.47 3.94 0.74", "O 76 (In3Zn) 2.74 3.19 2.68 2.40 2.88 0.59", "O 144 (InZn4) 2.92 1.28 1.54 1.42 1.62 0.40", "O 131 (In2Zn2) 2.93 -0.97 -1.06 -0.99 -1.10 0.60", "O 123 (In2Zn2) 3.01 3.01 3.62 3.35 3.85 0.35", "O 84 (InZn3) 3.02 1.28 -1.30 -1.16 -1.47 0.81", "Zn 36 (4 O) 3.10 24.1 23.1 23.6 23.4 0.67", "Zn 52 (4 O) 3.11 40.9 39.8 40.4 40.4 0.38", "O 89 (InZn3) 3.15 2.33 2.09 1.87 2.24 0.15", "O 91 (In2Zn2) 3.17 1.55 1.74 1.66 1.83 0.69", "Zn 26 (4 O) 3.25 -12.8 17.1 17.4 17.4 0.54", "O 113 (InZn3) 3.28 -1.36 -1.29 -1.29 1.27 0.90", "In 0 (6 O) 3.39 112 114 114 120 0.66", "O 134 (InZn3) 3.44 3.31 3.54 3.42 3.67 0.57", "In 17 (6 O) 3.45 135 -139 -138 -147 0.73", "Zn 64 (4 O) 3.57 -16.4 -13.9 -14.2 -14.7 0.93", "Zn 68 (4 O) 3.58 18.1 22.4 22.9 22.5 0.82", "O 110 (In3Zn) 3.58 3.44 3.26 3.18 3.44 0.83", "In 13 (5 O) 3.66 -158 164 -162 -176 1.00", "In 14 (5 O) 3.69 285 219 217 230 0.84", "Zn 60 (4 O) 3.88 16.2 17.2 17.6 17.6 0.74", "O 149 (In2Zn2) 3.90 2.13 -2.38 -2.33 -2.45 0.85", "Zn 39 (4 O) 3.95 19.2 23.2 23.7 23.7 0.75", "Zn 35 (4 O) 3.99 -18.1 -16.9 -17.2 -17.8 0.78", "O 138 (Zn4) 3.99 3.48 3.86 3.60 3.99 0.76"]}, "run_times": ["r²SCAN ground state, with core levels and field gradients, in VASP, 2 runs (153 to 154 atoms): 417 to 608 s each on 16 vCPUs (AMD EPYC).", "LAK ground state, with core levels and field gradients, in VASP (154 atoms): 573 s on 16 vCPUs (AMD EPYC).", "HSE06 ground state, with core levels and field gradients, in VASP (154 atoms): 3,015 s on 16 vCPUs (Intel Xeon)."]}